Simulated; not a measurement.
{"formula": "ScH2Br3", "space_group": "P6_3/mmc", "property": "refractive index and optical absorption", "method": {"name": "r²SCAN+rVV10 by independent particles, moved to HSE06's gap, without excitons, local fields, phonons or spin–orbit coupling", "program": "dft", "known_error": "In our tests on 54 crystals with direct gaps over 1.2 eV, it missed the refractive index measured below the gap by 3% on average, while Abbe numbers were about a quarter too high, and absorption near the edge was often only half the measured."}, "notes": ["Local fields would lower the index and the absorption most for light polarised perpendicular to its chains.", "The onsets share the error of HSE06's gap. In our tests on 150 semiconductors to which it gave 1 to 4 eV, HSE06 missed the measured gap by 0.3 eV on average, and was up to about 1 eV too narrow in ionic ones.", "The remaining notes are on the crystal's structure and ground state.", "The gap of a halide in r²SCAN+rVV10 is typically 25 to 35% too narrow, by our tests."], "values": {"refractive_index_at_long_wavelengths": 1.82, "electronic_permittivity": 3.31, "refractive_index_at_589_nm": 1.88, "refractive_index_at_589_nm_by_polarisation": {"across c": 1.84, "along c": 1.97}, "birefringence_at_long_wavelengths": 0.116, "birefringence_at_589_nm": 0.137, "abbe_number": 17, "onset_of_direct_absorption_at_1_per_μm_eV": 3.49, "onset_above_band_gap_eV": 0.48, "onset_of_direct_absorption_at_10_per_μm_eV": 3.84, "direct_absorption_at_589_nm_per_μm": 0, "efficiency_of_an_ideal_solar_cell_0.5_μm_thick_by_direct_absorption_percent": 1.1}, "structure": {"cell": {"a": 7.414, "c": 6.611}, "sites": [["Sc", "2a", 0, 0, 0], ["H", "4f", "1/3", "2/3", 0.1937], ["Br", "6h", 0.8387, 0.6774, 0.25]], "relaxed_in": "r²SCAN+rVV10", "starting_structure": "a calculated one from the Alexandria database"}, "ground_state": {"method": "r²SCAN+rVV10", "program": "dft", "energy_above_hull_meV_per_atom": 55, "magnetic_order": "none"}, "notes_on_the_results": {"notes": ["Every transition is moved up by 0.87 eV, which makes the least direct gap 3.02 eV, as in HSE06. That is also its band gap.", "The transition across r²SCAN+rVV10's least direct gap, at Γ, is forbidden or nearly so: its Kane energy 2|p|²/m is under 0.01 eV. The first transition at that point whose mean Kane energy is 1 eV or more lies 1.83 eV higher.", "Direct absorption that is under 1 per μm, but can still matter in a thick piece, begins at the least direct gap of 3.02 eV.", "Some polarisation reaches 1 per μm at 3.48 eV, and at 3.80 eV all of them do, a spread of 0.32 eV. By axis, it is first reached at 3.48 eV across c and 3.80 eV along c.", "Up to 10 eV, the mean ε₂, smoothed by 0.1 eV, has peaks of 1.5 at 3.9 eV, 3.7 at 4.9 eV, 4.9 at 6.2 eV and 2.7 at 7.6 eV.", "Sunlight (AM1.5G) offers 1.8 mA/cm² above the band gap of 3.02 eV, of which a film 500 nm thick on a mirror, with no reflection at its front, absorbs 0.4. With only the radiative loss of a perfect absorber with that gap, a film's efficiency would be 1.1%."]}, "run_times": {"this_property": ["HSE06 single point with band energies (12 atoms, 36 k-points, bands at 2 k-points): 23 s on 16 vCPUs (Intel Xeon).", "r²SCAN+rVV10 single point with independent-particle optics (12 atoms, 80 k-points, 101 bands, k·p interpolation between the k-points): 67 s on 4 vCPUs (Intel Xeon).", "r²SCAN+rVV10 single point with independent-particle optics (12 atoms, 80 k-points, 1 k-point for the optics, 32 empty bands): 23 s on 4 vCPUs (Intel Xeon).", "Together these used 12 vCPU-minutes."]}}